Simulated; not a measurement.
{"formula": "Ca2FeO4", "space_group": "I4/mmm", "property": "Bader charges", "method": {"name": "r²SCAN+U (U = 2.5 eV on Fe), with Bader's analysis of the density", "program": "our DFT code", "known_error": "In our tests on over 100 crystals, our DFT code's and VASP's mean charges of an element differed by 0.01 e in the median, and by about 0.3 e at most, in perchlorates, where our DFT code's match a calculation with all the electrons."}, "notes": ["Sites are numbered by element in the order of the structure's list, and are given only where an element's atoms differ by 0.05 e or more.", "A Bader charge is not an oxidation state: in a salt it's usually smaller, and in an alloy it also counts how the atoms share the space.", "Our own script averages the atoms' charges, and gives any maximum of the density on a bond between two like atoms of a non-metal or metalloid to those atoms.", "Electrons between the atoms, as in an electride, count as an atom's unless the density has a maximum there.", "The remaining notes are on the crystal's structure and ground state.", "r²SCAN+U can choose the wrong magnetic order, or give one to a crystal that really has none."], "caution": "The crystal's structure or ground state is in some doubt; see the notes after the results.", "values": {"mean_charges_e": {"Ca": 1.6, "Fe": 1.97, "O": -1.29}, "charges_of_unlike_sites_e": {"O1": -1.25, "O2": -1.33}, "mean_basin_volumes_Å3": {"Ca": 11.8, "Fe": 6.4, "O": 13.3}}, "structure": {"cell": {"a": 3.759, "c": 11.759}, "sites": [["Ca", "4e", 0, 0, 0.3563], ["Fe", "2a", 0, 0, 0], ["O", "4c", 0, 0.5, 0], ["O", "4e", 0, 0, 0.1643]], "relaxed_in": "r²SCAN+U (U = 2.5 eV on Fe)", "starting_structure": "a calculated one from the Alexandria database"}, "ground_state": {"method": "r²SCAN+U", "program": "our DFT code", "energy_above_hull_meV_per_atom": 6, "magnetic_order": "ferromagnetic"}, "notes_on_the_results": {"notes": ["The remaining notes are on the crystal's structure and ground state.", "Another structure of this formula, one built by analogy in space group Pbca, lies 5 meV per atom below the crystal.", "The Fe ions lie on a symmetry axis and, by a rough count from the net moment, may have their d level partly filled, and no run started from a Jahn–Teller distortion that alternates from ion to ion. So r²SCAN+U could have missed a gap that needs such a distortion, or an order of the orbitals or charges.", "The crystal comes out as a metal with its U, which suits insulators: a U favours moments, and an order of charges or orbitals that would open a gap can be missed."]}, "run_times": {"this_property": ["Our DFT code, r²SCAN+U single point with Bader charges (7 atoms, 2,304 k-points, spin-polarised): 21 s on 16 vCPUs (AMD EPYC)."]}}